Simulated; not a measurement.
{"formula": "ThGa2", "space_group": "I4_1/amd", "property": "Seebeck coefficient against doping and temperature", "of": {"carriers": "holes"}, "method": {"name": "Boltzmann equation at a constant relaxation time, on HSE06's bands with spin–orbit coupling, as our own script fitted them to its levels and r²SCAN's", "program": "The DFT code and BoltzTraP2 26.3.1", "known_error": "In our tests on five undoped semimetals at 300 K, it had the wrong sign in two, and missed the measured coefficients by 8 to 79 μV/K, while it gave another, Fe₂VAl, a false gap of about 1 eV. In later tests with the DFT code on ScAs and WSi₂, whose bands overlap by over 1 eV, it had the right signs, and missed their small coefficients by up to 7 μV/K. Our only test on a doped crystal whose bands overlap by over 0.1 eV in r²SCAN was Cu₃SbSe₄, which is really a semiconductor, and there it missed measured coefficients by up to 370 μV/K."}, "notes": ["BoltzTraP2 interpolated the bands from 668 k-points that symmetry leaves distinct, and misses further points near the edges by about 5 meV.", "Each mass is that of one parabolic band with as many holes and the same conductivity or Seebeck coefficient. Those are of the holes alone, and count the undoped crystal's own among them.", "The values without an axis are for grains of all orientations side by side.", "While one sign of carrier conducts, the coefficient depends on how the relaxation time changes with energy, and not on its length. The second set of values has scattering in proportion to the density of states, which in doped crystals missed measurements by more, nearly always falling short, and sometimes had the wrong sign. Among undoped semimetals it had the measured sign in CoSi, NbP, NbAs, TaAs and ScAs, but on r²SCAN's bands not in Fe₂VAl.", "Doping only moves the Fermi level in the static crystal's bands, which is crude at 10²¹ per cm³. Phonon drag and polarons are left out, and whether the crystal can be so doped or so heated isn't calculated."], "caution": "Some of these results are doubtful; see the notes after them.", "structure": {"origin_choice": 2, "cell": {"a": 4.263, "c": 14.639}, "sites": [["Th", "4a", 0, 0.75, 0.125], ["Ga", "8e", 0, 0.25, 0.2917]], "relaxed_in": "r²SCAN", "starting_structure": "a measured one from the Crystallography Open Database"}, "values": {"net_doping_per_cm3": [1e+18, 1e+19, 1e+20, 1e+21], "seebeck_coefficient_microvolt_per_K": {"300 K": [4, 39, 118, 36], "600 K": [-2, 8, 87, 68], "900 K": [3, 7, 42, 85]}, "seebeck_coefficient_with_scattering_by_density_of_states_microvolt_per_K": {"300 K": [-15, -12, 31, 18], "600 K": [13, 14, 30, 34], "900 K": [27, 28, 35, 43]}, "seebeck_coefficient_by_axis_microvolt_per_K": {"a": {"300 K": [-2, 33, 116, 36], "600 K": [-10, 0, 81, 68], "900 K": [-4, 0, 36, 86]}, "c": {"300 K": [21, 54, 123, 37], "600 K": [18, 28, 102, 68], "900 K": [21, 25, 59, 85]}}, "conductivity_over_relaxation_time_1e18_per_ohm_m_s": {"300 K": [9.9, 10, 24, 160], "600 K": [29, 29, 34, 150], "900 K": [55, 55, 57, 140]}, "conductivity_over_relaxation_time_by_axis_1e18_per_ohm_m_s": {"a": {"300 K": [11, 11, 25, 170], "600 K": [32, 32, 36, 160], "900 K": [60, 60, 62, 150]}, "c": {"300 K": [7.8, 8.2, 20, 140], "600 K": [23, 23, 28, 130], "900 K": [45, 45, 48, 120]}}, "undoped_seebeck_coefficient_microvolt_per_K": {"300 K": 0, "600 K": -4, "900 K": 3}, "undoped_seebeck_coefficient_with_scattering_by_density_of_states_microvolt_per_K": {"300 K": -15, "600 K": 13, "900 K": 27}, "undoped_seebeck_coefficient_by_axis_microvolt_per_K": {"a": {"300 K": -6, "600 K": -11, "900 K": -4}, "c": {"300 K": 17, "600 K": 17, "900 K": 21}}, "undoped_conductivity_over_relaxation_time_1e18_per_ohm_m_s": {"300 K": 9.9, "600 K": 29, "900 K": 55}, "undoped_conductivity_over_relaxation_time_by_axis_1e18_per_ohm_m_s": {"a": {"300 K": 11, "600 K": 32, "900 K": 60}, "c": {"300 K": 7.8, "600 K": 23, "900 K": 45}}, "undoped_carriers_of_each_sign_per_cm3": {"300 K": 1.9e+19, "600 K": 7.5e+19, "900 K": 1.8e+20}, "fermi_level_below_the_valence_band_top_eV": {"300 K": [0.01, 0.02, 0.07, 0.26], "600 K": [0.01, 0.02, 0.05, 0.25], "900 K": [0.03, 0.03, 0.05, 0.24]}, "conductivity_mass_in_electron_masses": {"300 K": [0.13, 0.13, 0.13, 0.18], "600 K": [0.14, 0.14, 0.15, 0.19], "900 K": [0.17, 0.17, 0.17, 0.21]}, "seebeck_mass_in_electron_masses": {"300 K": [1.0, 1.1, 1.2, 1.2], "600 K": [1.2, 1.2, 1.2, 1.2], "900 K": [1.2, 1.2, 1.2, 1.1]}, "highest_power_factor_over_relaxation_time_1e10_W_per_m_K2_s": {"300 K": 41, "600 K": 93, "900 K": 110}, "doping_at_that_power_factor_per_cm3": {"300 K": 3e+20, "600 K": 5e+20, "900 K": 8e+20}, "seebeck_coefficient_at_that_power_factor_microvolt_per_K": {"300 K": 84, "600 K": 106, "900 K": 96}, "with_a_coefficient_of_at_least_100_microvolt_per_K": {"highest_power_factor_over_relaxation_time_1e10_W_per_m_K2_s": {"300 K": 40, "900 K": 100}, "doping_at_that_power_factor_per_cm3": {"300 K": 2e+20, "900 K": 7e+20}, "seebeck_coefficient_at_that_power_factor_microvolt_per_K": {"300 K": 101, "900 K": 100}}, "overlap_of_these_bands_eV": 0.09}, "ground_state": {"method": "r²SCAN", "program": "dft", "energy_above_hull_meV_per_atom": 0, "magnetic_order": "none"}, "notes_on_the_results": {"notes": ["The bands are r²SCAN's, corrected by a fit to HSE06's own levels at 76 k-points. Near the edges the fit misses a point that is left out of it by about 10 meV, on average.", "The bands have an overlap of 0.09 eV, against an overlap of 0.15 eV in r²SCAN with spin–orbit coupling. A narrow gap or an overlap can change much with the method, and these results with it. HSE06 was made self-consistent on a thin k-mesh, which can widen a narrow gap by about 0.05 eV. HSE06 places f bands only roughly, so these results would be unreliable if the narrow f bands of Th lay near a band edge, which this calculation doesn't tell.", "Within 0.3 eV of their top, the valence bands have maxima at a point near k = (0.21, 0.2, 0.01) (4 valleys), at a point near k = (0.48, 0, 0) (4 valleys) and at a point near k = (0.22, 0, 0.99) (4 valleys, 0.05 eV lower). Here k is in the reciprocal axes of the conventional cell. Valleys with a barrier of under 15 meV between them count as one.", "If the real crystal has a gap, even HSE06 may leave it too narrow or closed, since the structure was relaxed without one, which can move the bonds that set it.", "The undoped crystal's own electrons and holes change the coefficient by 10 μV/K or more up to 10²⁰ per cm³ at 300 K, up to 10²⁰ at 600 K and up to 10²⁰ at 900 K, and the second set's often at heavier doping and lower temperature too. Those values, of which some even have their sign reversed, hang on the overlap, and on giving electrons and holes the same relaxation time.", "The undoped values hang on the overlap, and the coefficient above all on the assumption that electrons and holes have the same relaxation time. At 600 K the two sets disagree even in its sign, so the bands alone don't settle it.", "The highest power factor is sought among the dopings of 10¹⁷ to 10²¹ per cm³ that give the coefficient the carriers' own sign, and leave the Fermi level within 0.5 eV of the overlap. At 300 and 900 K its coefficient is under 100 μV/K in size, so the carriers' own conduction of heat would leave a poor thermoelectric."]}, "run_times": {"this_property": ["r²SCAN+SOC single point with band energies, 9 runs (6 atoms, 400 k-points): from 9 s (bands at 8 k-points) to 22 s (bands at 135 k-points) on 16 vCPUs (AMD EPYC), summing to 2.4 min.", "Gaussian-process model of a hybrid's correction to the bands, 4 runs: 2 to 3 s each on 4 vCPUs (AMD EPYC), summing to 11 s.", "HSE06+SOC single point with band energies, 3 runs (6 atoms, 32 k-points, light settings): from 50 s to 82 s (both of those: bands at 20 k-points) on 16 vCPUs (AMD EPYC), summing to 3.4 min.", "BoltzTraP2, band interpolation and Boltzmann transport (6 atoms, 7 bands, 668 irreducible k-points): 22 s on 4 vCPUs (AMD EPYC).", "BoltzTraP2, band interpolation and search for valleys (6 atoms, 7 bands, 668 irreducible k-points): 20 s on 4 vCPUs (AMD EPYC).", "Together these used 97 vCPU-minutes."]}}